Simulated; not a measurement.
{"formula": "MnSc2Se2S2", "space_group": "Cm", "property": "relaxed structure and formation energy", "method": {"name": "r²SCAN", "program": "dft", "known_error": "On compounds other than oxides and halides in our tests, it missed measured formation enthalpies by 0.06 eV per atom and volumes by 1.6% on average. Its competing phases and elements may have used any of our builds. Put on one zero, their energies agreed within 0.13 meV per atom in nine of ten, but about one magnetic run in fifty ended in another state."}, "notes": ["A learned potential took the relaxation's first steps, and DFT finished it. No distortion of lower symmetry was looked for, except any that an order of spins or orbitals brings, so the crystal may be unstable against one.", "The hull is built from a list of measured and predicted phases of these elements, in the same method. Most of those were relaxed by a learned potential and then loosely by DFT, which in a few left the potential's cell as it was.", "In our tests the cohesive energies of 22 transition metals missed by 0.4 eV per atom on average, and a compound carries its elements' errors in proportion.", "A label such as Sc1 counts that element's sites, in the structure's order.", "Our list of phases has no other structure of this formula, so none was compared.", "Its gap is called direct or indirect in the zone of the magnetic cell, which is twice as large as the crystal's primitive cell and folds its bands.", "r²SCAN can choose the wrong magnetic order, or give one to a crystal that really has none."], "caution": "Some of these results are doubtful; see the notes after them.", "structure": {"cell": {"a": 13.877, "b": 3.757, "c": 6.545, "beta": 117.58}, "sites": [["Mn", "2a", 0, 0, 0], ["Sc", "2a", 0.262, 0, 0.3071], ["Sc", "2a", 0.7312, 0, 0.7543], ["Se", "2a", 0.1135, 0, 0.4644], ["Se", "2a", 0.369, 0, 0.053], ["S", "2a", 0.6335, 0, 0.0099], ["S", "2a", 0.867, 0, 0.5789]], "relaxed_in": "r²SCAN", "before_relaxation": {"source": "a calculated one, made by putting other elements into a structure from the Materials Project or the Crystallography Open Database and relaxing it with the learned potential PET-OMat", "space_group": "Cm", "cell": {"a": 13.9, "b": 3.764, "c": 6.556, "beta": 117.73}, "sites": [["Mn", "2a", 0, 0, 0], ["Sc", "2a", 0.2609, 0, 0.3097], ["Sc", "2a", 0.7315, 0, 0.7573], ["Se", "2a", 0.1121, 0, 0.4647], ["Se", "2a", 0.37, 0, 0.0568], ["S", "2a", 0.6323, 0, 0.0122], ["S", "2a", 0.8671, 0, 0.5828]]}}, "values": {"formation_energy_eV_per_atom": -1.759, "energy_above_hull_meV_per_atom": 32, "cohesive_energy_eV_per_atom": 4.94, "band_gap_eV": 1.07, "gap_is_direct": true, "least_direct_gap_eV": 1.07, "density_g_per_cm3": 4.03, "volume_Å3_per_atom": 21.6, "magnetic_order": "antiferromagnetic", "kind_of_order_is_decided_in_this_method": true, "net_moment_μB_per_formula_unit": 0.0, "dimensions_of_bonding": 3, "is_polar": true, "nearest_neighbours_Å": {"Mn–S": 2.51, "Sc–S": 2.53, "Sc–Se": 2.63}, "neighbours": {"Mn": "3 S (1 at 2.51 and 2 at 2.62 Å), 3 Se (1 at 2.70 and 2 at 2.75 Å) and 2 Sc at 3.24 and 3.31 Å [MnS₃Se₃ octahedron, angles 86 to 100°]", "Sc1": "4 S (2 at 2.53 and 2 at 2.70 Å), 2 Se at 2.69 and 2.70 Å and 1 Mn at 3.24 Å [ScS₄Se₂ octahedron, angles 85 to 98°]", "Sc2": "2 S at 2.60 and 2.62 Å, 4 Se (2 at 2.63 and 2 at 2.75 Å) and 1 Mn at 3.31 Å [ScS₂Se₄ octahedron, angles 85 to 97°]", "Se1": "3 Sc (2 at 2.63 and 1 at 2.70 Å) and 1 Mn at 2.70 Å", "Se2": "3 Sc (1 at 2.69 and 2 at 2.75 Å) and 2 Mn at 2.75 Å", "S1": "3 Sc (1 at 2.60 and 2 at 2.70 Å) and 2 Mn at 2.62 Å", "S2": "1 Mn at 2.51 Å and 3 Sc (2 at 2.53 and 1 at 2.62 Å)"}, "shortest_distances_of_other_pairs_Å": {"Sc–Sc": 3.67, "Mn–Mn": 3.76}, "lowest_mixture_of_other_formulas": [{"formula": "MnSc2S4", "space_group": "Fd-3m", "share_of_atoms": 0.5, "formation_energy_eV_per_atom": -1.903, "structure_is_from": "the Materials Project"}, {"formula": "MnSc2Se4", "space_group": "Fd-3m", "share_of_atoms": 0.5, "formation_energy_eV_per_atom": -1.679, "structure_is_from": "the Materials Project"}], "energy_above_that_mixture_meV_per_atom": 32}, "notes_on_the_results": {"notes": ["Through its 3 Se and 3 S, Mn shares faces with 2 Sc, edges with 2 Mn, and corners with 12 Sc. Through its 2 Se and 4 S, Sc1 shares a face with 1 Mn, edges with 6 Sc, and corners with 6 Mn. Through its 4 Se and 2 S, Sc2 shares a face with 1 Mn, edges with 6 Sc, and corners with 6 Mn.", "The formation energy is relative to antiferromagnetic δ-Mn (lower in r²SCAN than its usual form), hcp Sc (ferromagnetic in r²SCAN, unlike the real metal; the moments lower that metal by about 40 meV per Sc atom), trigonal Se and orthorhombic S₈.", "Without a U, the gap in r²SCAN of a compound with moments on an open d shell can be several times too narrow."]}, "run_times": {"relaxation_and_ground_state": ["The learned potential PET-OMat, first guess at the structure, which DFT may not use (7 atoms): 8 s on 4 vCPUs (AMD EPYC).", "r²SCAN single point, 10 runs (spin-polarised): from 9 s (7 atoms, 60 k-points, light settings) to 43 s (7 atoms, 240 k-points) on 4 vCPUs (AMD EPYC), summing to 2.8 min.", "r²SCAN single point, 3 runs (14 atoms, spin-polarised): from 9 s (36 k-points, light settings) to 16 s (120 k-points) on 16 vCPUs (AMD EPYC), summing to 37 s.", "r²SCAN relaxation (7 atoms, 135 k-points, spin-polarised, 6 steps): 16 s on 16 vCPUs (AMD EPYC).", "r²SCAN single point with band energies, 2 runs (14 atoms, 120 k-points, spin-polarised): 23 s (bands at 15 k-points) and 43 s (bands at 79 k-points) on 16 vCPUs (AMD EPYC).", "Together these used 43 vCPU-minutes."]}}